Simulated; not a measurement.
{"formula": "Zn3BeS4", "space_group": "R3m", "property": "spin–orbit splittings at the band edges", "method": {"name": "r²SCAN with spin–orbit coupling", "program": "our DFT code", "known_error": "In our tests on 11 semiconductors with no atom heavier than tellurium, r²SCAN's split-off energies were typically 5% under the measured ones (in Carrier and Wei, arXiv:cond-mat/0403409), while its gaps are usually too narrow, and its spin splittings have had only one test against measurement (Sakano et al., arXiv:1205.3005)."}, "notes": ["The bands, and so the gap, were made self-consistent with spin–orbit coupling, with no atom moved.", "The remaining notes are on the crystal's structure and ground state.", "The gap in r²SCAN is typically 20 to 30% too narrow, by our tests."], "values": {"r²SCAN_gap_without_the_coupling_eV": 3.17, "r²SCAN_gap_with_the_coupling_eV": 3.15, "valence_top_at": "Γ", "conduction_bottom_at": "Γ", "valence_spin_splitting_meV": 0, "valence_spin_splitting_coefficient_α_eV_Å": "under 0.05", "conduction_spin_splitting_meV": 0, "conduction_spin_splitting_coefficient_α_eV_Å": "under 0.05"}, "structure": {"cell": {"a": 3.722, "c": 36.596}, "sites": [["Zn", "3a", 0, 0, 0], ["Zn", "3a", 0, 0, 0.247], ["Zn", "3a", 0, 0, 0.494], ["Be", "3a", 0, 0, 0.7466], ["S", "3a", 0, 0, 0.1837], ["S", "3a", 0, 0, 0.4303], ["S", "3a", 0, 0, 0.6895], ["S", "3a", 0, 0, 0.9367]], "relaxed_in": "r²SCAN", "starting_structure": "a calculated one from the Materials Project"}, "ground_state": {"method": "r²SCAN", "program": "our DFT code", "energy_above_hull_meV_per_atom": 37, "magnetic_order": "none"}, "repeats": [{"of": "a study of the band edges with spin–orbit coupling", "report": ["VASP calculated the crystal again in r²SCAN with spin–orbit coupling, self-consistently and with no atom moved. VASP's levels were taken at the k-points of our DFT code's edges. The bands without the coupling are our DFT code's, and so is the finding of which levels have opposed spins.", "Band gap with the coupling: 3.15 eV, direct, at Γ.", "Without the coupling, neither edge is a threefold level that lies clear of the other bands, so no split-off energy is given.", "Spins at the valence edge: the band's two branches lie within 1 meV of each other. Near Γ they have no splitting that is linear in k, or one with a coefficient under 0.05 eV Å.", "Spins at the conduction edge: the band's two branches lie within 1 meV of each other. Near Γ they have no splitting that is linear in k, or one with a coefficient under 0.05 eV Å."]}], "notes_on_the_results": {"notes": ["Without the coupling, neither edge is a threefold level that lies clear of the other bands, so no split-off energy is given.", "Spins at the valence edge: the band's two branches lie within 1 meV of each other. Near Γ they have no splitting that is linear in k, or one with a coefficient under 0.05 eV Å.", "Spins at the conduction edge: the band's two branches lie within 1 meV of each other. Near Γ they have no splitting that is linear in k, or one with a coefficient under 0.05 eV Å."]}, "run_times": {"this_property": ["Our DFT code, r²SCAN+SOC single point with band energies (8 atoms, 100 k-points, with a search for the band edges over many further k-points): 16 s on 16 vCPUs (AMD EPYC)."]}}